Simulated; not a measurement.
{"formula": "Sb2Se3", "space_group": "Pnma", "property": "refractive index and optical absorption", "method": {"name": "r²SCAN+rVV10 by independent particles, moved to HSE06's gap, without excitons, local fields, phonons or spin–orbit coupling", "program": "dft", "known_error": "In our tests on 54 crystals with direct gaps over 1.2 eV, it missed the refractive index measured below the gap by 3% on average, while Abbe numbers were about a quarter too high, and absorption near the edge was often only half the measured."}, "notes": ["Local fields would lower the index and the absorption most for light polarised perpendicular to its chains. If p, d or f levels of Sb form a band edge, spin–orbit coupling mixes them, which can brighten a weak or forbidden transition, though not one that parity forbids, and can shrink the spread between polarisations.", "The remaining notes are on the crystal's structure and ground state.", "A crystal with this formula and space group has been made, but this one began from another, predicted structure, and needn't have the same arrangement of atoms.", "Without spin–orbit coupling, a narrow gap in r²SCAN+rVV10 of a compound of Sb, Te, Hg or Tl can be too wide as well as too narrow."], "caution": "Some of these results are doubtful; see the notes after them.", "values": {"refractive_index_at_long_wavelengths": 3.21, "electronic_permittivity": 10.3, "refractive_index_at_589_nm": 3.8, "refractive_index_at_589_nm_by_polarisation": {"along a": 3.78, "along b": 3.92, "along c": 3.7}, "birefringence_at_long_wavelengths": 0.089, "birefringence_at_589_nm": 0.214, "abbe_number": null, "onset_of_direct_absorption_at_1_per_μm_eV": 1.29, "onset_above_band_gap_eV": 0.41, "onset_of_direct_absorption_at_10_per_μm_eV": 2.23, "direct_absorption_at_589_nm_per_μm": 7.4, "efficiency_of_an_ideal_solar_cell_0.5_μm_thick_by_direct_absorption_percent": 21.5}, "measured": ["Measured: electronic permittivity 13.7 (in the basal plane).", "Measured: electronic permittivity 13.7 (along a, 300 K, infrared reflectance).", "Measured: electronic permittivity 13.7 (Sb2S3 type, single crystal, in the basal plane, 300 K, infrared reflectivity).", "Measured: refractive index 4.05 (at 1550 nm, crystalline state, ellipsometry).", "Measured: refractive index 5.132 (at 633 nm, crystalline state, ellipsometry).", "Measured: refractive index 4.939 (at 800 nm, crystalline state, ellipsometry)."], "structure": {"cell": {"a": 12.557, "b": 3.818, "c": 12.446}, "sites": [["Sb", "4c", 0.0339, 0.25, 0.2383], ["Sb", "4c", 0.2453, 0.25, 0.442], ["Se", "4c", 0.1109, 0.25, 0.961], ["Se", "4c", 0.2403, 0.25, 0.2336], ["Se", "4c", 0.485, 0.25, 0.8837]], "relaxed_in": "r²SCAN+rVV10", "starting_structure": "a calculated one from the Alexandria database"}, "ground_state": {"method": "r²SCAN+rVV10", "program": "dft", "energy_above_hull_meV_per_atom": 67, "magnetic_order": "none"}, "notes_on_the_results": {"notes": ["Every transition is moved up by 0.28 eV, which makes the least direct gap 0.89 eV, as in HSE06. That is also its band gap.", "The transition across r²SCAN+rVV10's least direct gap, at Γ, is weak: its Kane energy 2|p|²/m is 0.31 eV, as a mean over polarisations (0.92 along a, 0.00 along b and 0.00 along c). The first transition at that point whose mean Kane energy is 1 eV or more lies 0.18 eV higher.", "Direct absorption that is under 1 per μm, but can still matter in a thick piece, begins at the least direct gap of 0.89 eV.", "Some polarisation reaches 1 per μm at 1.11 eV, and at 1.49 eV all of them do, a spread of 0.38 eV. By axis, it is first reached at 1.48 eV along a, 1.49 eV along b and 1.11 eV along c.", "Up to 8 eV, the mean ε₂, smoothed by 0.1 eV, has a peak of 16 at 4.2 eV.", "Light of 589 nm lies above the direct gap, so the index there is the real part of a complex one, which we haven't tested and which can change fast with the wavelength. The mean index rises by 0.4327 from 656 to 486 nm, for an Abbe number of 6.5, which doesn't count, since the crystal absorbs at or near those wavelengths.", "Sunlight (AM1.5G) offers 52.1 mA/cm² above the band gap of 0.89 eV, of which a film 500 nm thick on a mirror, with no reflection at its front, absorbs 39.4. With only the radiative loss of a perfect absorber with that gap, a film's efficiency would be 21.5%.", "Spin–orbit coupling, which is left out, narrows the least direct gap by 0.08 eV, and may move the onsets by as much.", "The onsets share the error of HSE06's gap. In our tests on 27 semiconductors to which it gave under 1 eV, HSE06 missed the measured gap by 0.2 eV on average.", "The remaining notes are on the crystal's structure and ground state.", "The crystal lies 67 meV per atom above another structure of this formula, a measured one (COD 1537807) in space group Pnma too but with its atoms arranged differently."]}, "run_times": {"this_property": ["HSE06 single point with band energies (20 atoms, 32 k-points, bands at 1 k-point): 41 s on 32 vCPUs (AMD EPYC).", "r²SCAN+rVV10 single point with independent-particle optics (20 atoms, 81 k-points, 261 bands, k·p interpolation between the k-points): 61 s on 16 vCPUs (AMD EPYC).", "r²SCAN+rVV10 single point with independent-particle optics (20 atoms, 81 k-points, 1 k-point for the optics, 32 empty bands): 29 s on 16 vCPUs (AMD EPYC).", "Together these used 46 vCPU-minutes."]}}